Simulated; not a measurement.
{"formula": "C14H28Cu2O20", "space_group": "P-1", "property": "Bader charges", "method": {"name": "r²SCAN+rVV10, with Bader's analysis of the density", "program": "our DFT code", "known_error": "In our tests on over 100 crystals, our DFT code's and VASP's mean charges of an element differed by 0.01 e in the median, and by about 0.3 e at most, in perchlorates, where our DFT code's match a calculation with all the electrons."}, "notes": ["Sites are numbered by element in the order of the structure's list, and are given only where an element's atoms differ by 0.05 e or more.", "A Bader charge is not an oxidation state: in a salt it's usually smaller, and in an alloy it also counts how the atoms share the space.", "Our own script averages the atoms' charges, and gives any maximum of the density on a bond between two like atoms of a non-metal or metalloid to those atoms.", "The remaining notes are on the crystal's structure and ground state.", "r²SCAN binds monovalent Cu in oxides too weakly against divalent Cu and the metal, by about 0.1 eV for each Cu atom in our test against measurement. So it makes Cu₂O unstable against CuO and Cu, though the real one is stable.", "Without a U, the gap in r²SCAN+rVV10 of a compound with moments on an open d shell can be several times too narrow.", "r²SCAN+rVV10 can choose the wrong magnetic order, or give one to a crystal that really has none."], "caution": "The crystal's structure or ground state is in some doubt; see the notes after the results.", "values": {"mean_charges_e": {"Cu": 1.3, "H": 0.56, "C": 0.48, "O": -1.25}, "charges_of_unlike_sites_e": {"H1": 0.6, "H2": 0.64, "H3": 0.65, "H4": 0.64, "H5": 0.64, "H6": 0.64, "H7": 0.08, "H8": 0.61, "H9": 0.11, "H10": 0.66, "H11": 0.61, "H12": 0.63, "H13": 0.66, "H14": 0.65, "C1": 0.02, "C2": -0.02, "C3": 1.72, "C4": -0.03, "C5": 1.74, "C6": -0.04, "C7": -0.03, "O1": -1.21, "O2": -1.23, "O3": -1.27, "O4": -1.21, "O5": -1.24, "O6": -1.28, "O7": -1.27, "O8": -1.25, "O9": -1.24, "O10": -1.25}, "mean_basin_volumes_Å3": {"Cu": 10.4, "H": 2.3, "C": 8.1, "O": 16.1}}, "structure": {"cell": {"a": 7.166, "b": 8.143, "c": 9.439, "alpha": 83.87, "beta": 79.03, "gamma": 76.42}, "sites": [["Cu", "2i", 0.2109, 0.2045, 0.4143], ["H", "2i", -0.0373, 0.6109, 0.9186], ["H", "2i", 0.0736, 0.7248, 0.7169], ["H", "2i", 0.0886, 0.8919, 0.6164], ["H", "2i", 0.1034, 0.4938, 0.8058], ["H", "2i", 0.2105, 0.4931, 0.2719], ["H", "2i", 0.3107, 0.6398, 0.8959], ["H", "2i", 0.3469, 0.2575, 0.8649], ["H", "2i", 0.3882, 0.6719, 0.0303], ["H", "2i", 0.409, 0.113, 0.1005], ["H", "2i", 0.3806, 0.3609, 0.1839], ["H", "2i", 0.3429, 0.4696, 0.6151], ["H", "2i", 0.464, 0.58, 0.3202], ["H", "2i", 0.4845, 0.6919, 0.5875], ["H", "2i", 0.4694, 0.8485, 0.4678], ["C", "2i", 0.0178, 0.9588, 0.069], ["C", "2i", 0.1092, 0.1446, 0.8572], ["C", "2i", 0.1137, 0.2109, 0.7031], ["C", "2i", 0.1788, 0.983, 0.126], ["C", "2i", 0.2649, 0.8718, 0.2458], ["C", "2i", 0.2527, 0.1764, 0.9222], ["C", "2i", 0.287, 0.0957, 0.0561], ["O", "2i", 0.0534, 0.7817, 0.6213], ["O", "2i", 0.0956, 0.5864, 0.8679], ["O", "2i", 0.1166, 0.363, 0.6696], ["O", "2i", 0.132, 0.1027, 0.6099], ["O", "2i", 0.2501, 0.3751, 0.2486], ["O", "2i", 0.2912, 0.7139, 0.2363], ["O", "2i", 0.3222, 0.9397, 0.3383], ["O", "2i", 0.4156, 0.6789, 0.9251], ["O", "2i", 0.4313, 0.5159, 0.6566], ["O", "2i", 0.4725, 0.2001, 0.4461]], "relaxed_in": "r²SCAN+rVV10", "starting_structure": "a measured one from the Crystallography Open Database"}, "ground_state": {"method": "r²SCAN+rVV10", "program": "our DFT code", "energy_above_hull_meV_per_atom": 99, "magnetic_order": "ferromagnetic", "kind_of_order_is_decided_in_this_method": false}, "notes_on_the_results": {"notes": ["The remaining notes are on the crystal's structure and ground state.", "The crystal's relaxation moved far from the starting structure.", "Its volume ends 11% smaller than in the measured structure from which it began. The calculation leaves out thermal and zero-point expansion.", "The magnetic order is undecided, since the lowest states are too close to rank with confidence.", "The gap depends on the order: in r²SCAN+rVV10 and on the same k-points, another state, with opposed spins and no net moment, has a gap that is 0.09 eV wider."]}, "run_times": {"this_property": ["Our DFT code, r²SCAN+rVV10 single point with Bader charges (64 atoms, 80 k-points, spin-polarised): 2.1 min on 16 vCPUs (AMD EPYC)."]}}